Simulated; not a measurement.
{"formula": "BaAu2Bi2", "space_group": "P4/nmm", "property": "relaxed structure and formation energy", "method": {"name": "r²SCAN+rVV10", "program": "dft"}, "notes": ["The hull is built from a list of measured and predicted phases of these elements, in the same method. Most of those were relaxed by a learned potential and then loosely by DFT, which in a few left the potential's cell as it was.", "In our tests the cohesive energies of 22 transition metals missed by 0.4 eV per atom on average, and a compound carries its elements' errors in proportion.", "Without spin–orbit coupling, which lowers free atoms of Tl, Pb, Bi and Po, the cohesive energy is too high.", "The states at the Fermi level are averaged over about 0.1 eV.", "A label such as Au1 counts that element's sites, in the structure's order.", "The formation energy is relative to bcc Ba, fcc Au and rhombohedral Bi."], "values": {"formation_energy_eV_per_atom": -0.558, "energy_above_hull_meV_per_atom": 12, "cohesive_energy_eV_per_atom": 3.55, "band_gap_eV": 0.0, "states_at_fermi_level_per_eV_per_atom": 0.39, "unenhanced_sommerfeld_coefficient_mJ_per_K2_per_mol_of_atoms": 0.91, "density_g_per_cm3": 11.04, "volume_Å3_per_atom": 28.56, "magnetic_order": "none", "formation_energy_with_spin_orbit_eV_per_atom": -0.526, "band_gap_with_spin_orbit_eV": 0.0, "states_at_fermi_level_with_spin_orbit_per_eV_per_atom": 0.31, "dimensions_of_bonding": 3, "is_polar": false, "nearest_neighbours_Å": {"Au–Bi": 2.77, "Ba–Au": 3.65}, "neighbours": {"Ba": "8 Au (4 at 3.65 and 4 at 3.86 Å) and 8 Bi (4 at 3.76 and 4 at 3.92 Å) [1 more Bi at 4.07 Å]", "Au1": "4 Bi at 2.88 Å, 4 Au at 3.55 Å and 4 Ba at 3.65 Å", "Au2": "5 Bi (1 at 2.77 and 4 at 2.92 Å) and 4 Ba at 3.86 Å", "Bi1": "4 Au at 2.92 Å, 4 Bi at 3.55 Å and 4 Ba at 3.92 Å [distorted cuboctahedron]", "Bi2": "5 Au (1 at 2.77 and 4 at 2.88 Å) and 4 Ba at 3.76 Å [1 more Ba at 4.07 Å]"}, "lowest_mixture_of_other_formulas": [{"formula": "BaAuBi", "space_group": "P6_3/mmc", "share_of_atoms": 0.562, "formation_energy_eV_per_atom": -0.918}, {"formula": "AuBi2", "space_group": "Pa-3", "share_of_atoms": 0.319, "formation_energy_eV_per_atom": -0.003, "structure_is_by_analogy": true}, {"formula": "Ba2Au17", "space_group": "R-3m", "share_of_atoms": 0.119, "formation_energy_eV_per_atom": -0.297, "structure_is_from": "Alexandria"}], "energy_above_that_mixture_meV_per_atom": -5}, "structure": {"origin_choice": 2, "cell": {"a": 5.019, "c": 11.336}, "sites": [["Ba", "2c", 0.25, 0.25, 0.2343], ["Au", "2a", 0.75, 0.25, 0], ["Au", "2c", 0.25, 0.25, 0.6313], ["Bi", "2b", 0.75, 0.25, 0.5], ["Bi", "2c", 0.25, 0.25, 0.8753]], "relaxed_in": "r²SCAN+rVV10", "before_relaxation": {"source": "a calculated one from the Open Quantum Materials Database", "space_group": "P4/nmm", "origin_choice": 2, "cell": {"a": 5.05, "c": 11.66}, "sites": [["Ba", "2c", 0.25, 0.25, 0.2371], ["Au", "2a", 0.75, 0.25, 0], ["Au", "2c", 0.25, 0.25, 0.6348], ["Bi", "2b", 0.75, 0.25, 0.5], ["Bi", "2c", 0.25, 0.25, 0.8754]]}}, "notes_on_the_results": {"notes": ["DFT reaches this structure both by itself and after a learned potential has taken the relaxation's first steps. No distortion of lower symmetry was looked for, except any that an order of spins or orbitals brings, so the crystal may be unstable against one.", "The values with spin–orbit coupling rest on a further run, with no atom moved. All the others leave it out. In our tests on four compounds of Pb, formation energies lay 0.12 eV per atom below measured enthalpies on average without the coupling, and 0.03 below with it. The coupling's change in the states at the Fermi level is only rough, above all near a band's edge, since its tetrahedra aren't corrected for the bands' curvature.", "The crystal lies 12 meV per atom above another structure of this formula, one built by analogy in space group P2_1/m. That structure has a formation energy of −0.570 eV per atom and 28.4 Å³ per atom, and is listed with 10 atoms in its primitive cell. On its own mesh of k-points, that structure's gap is zero in r²SCAN+rVV10.", "No lower state came from starting with parallel spins."], "on_the_method": {"known_error": "On compounds with a large volume per atom in our tests, it missed measured formation enthalpies by 0.06 eV per atom and volumes by 1.7% on average. Its competing phases and elements may have used any of our builds. Put on one zero, their energies agreed within 0.13 meV per atom in nine of ten, but about one magnetic run in fifty ended in another state."}}, "run_times": {"relaxation_and_ground_state": ["The learned potential PET-MAD, first guess at the structure, which DFT may not use (10 atoms): 13 s on 4 vCPUs (AMD EPYC).", "r²SCAN+rVV10 single point, 6 runs (10 atoms): from 9 s (32 k-points, spin-polarised) to 16 s (128 k-points, spin-polarised, light settings) on 4 vCPUs (AMD EPYC), summing to 71 s.", "r²SCAN+rVV10 relaxation, 2 runs (10 atoms): 9 s (128 k-points, 6 steps) and 22 s (294 k-points, 5 steps) on 16 vCPUs (AMD EPYC).", "r²SCAN+rVV10 relaxation (10 atoms, 64 k-points, 5 steps): 13 s on 4 vCPUs (AMD EPYC).", "r²SCAN+rVV10 single point with band energies (10 atoms, 192 k-points, bands at 102 k-points): 9 s on 16 vCPUs (AMD EPYC).", "r²SCAN+rVV10 single point with density of states (10 atoms, 64 k-points, 512-point k-mesh for the density of states): 9 s on 16 vCPUs (AMD EPYC).", "r²SCAN+rVV10+SOC single point with density of states (10 atoms, 64 k-points, 512-point k-mesh for the density of states): 13 s on 16 vCPUs (AMD EPYC).", "Together these used 23 vCPU-minutes."]}}